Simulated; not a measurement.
{"formula": "RbZnBe3F9", "space_group": "P-6c2", "property": "point defect", "of": {"defect": "Zn vacancy"}, "method": {"name": "r²SCAN supercell at one k-point, searched from several starting structures in PBEsol, corrected for its size, and set against HSE06's band edges", "program": "VASP 6.6.1, with our DFT code for the band edges and the permittivity, and pydefect 0.10.1 for the correction"}, "notes": ["Charges from +2 to −2 were calculated, in a supercell of 84 atoms whose images lie 9.7 Å apart. There, at one mean-value k-point, away from Γ, VASP relaxed 23 defect structures with PBEsol, and then, with r²SCAN, the best at each charge that the defect held. A relaxation stops, often at its first step in the second functional, once it is predicted to gain under 4 meV more in the first or 8 meV in the second, and that gain is counted. One that runs out of steps may have up to 50 meV left. The size correction (after Kumagai and Oba) uses a static permittivity of 4.3 to 5.1 by axis.", "Each charge's spin was chosen at a k-point that splits degenerate levels, and in PBEsol unless another came close there, so a higher one may be the true one.", "The remaining notes are on the crystal's structure and ground state.", "The gap of a halide in r²SCAN is typically 25 to 35% too narrow, by our tests."], "caution": "Some of these results are doubtful; see the notes after them.", "structure": {"cell": {"a": 6.675, "c": 9.674}, "sites": [["Rb", "2a", 0, 0, 0], ["Zn", "2c", "1/3", "2/3", 0], ["Be", "6k", 0.4561, 0.0559, 0.25], ["F", "6k", 0.4249, 0.2766, 0.25], ["F", "12l", 0.0817, 0.4213, 0.1192]], "relaxed_in": "r²SCAN", "starting_structure": "a calculated one from the Materials Project"}, "values": {"stable_charges": null, "transition_levels": null, "formation_energy_with_fermi_level_at_valence_band_top_eV": null, "formation_energy_with_fermi_level_in_mid_gap_eV": null}, "ground_state": {"method": "r²SCAN", "program": "our DFT code", "energy_above_hull_meV_per_atom": 0, "magnetic_order": "none"}, "notes_on_the_results": {"notes": ["The band edges are HSE06's, by our DFT code, 8.8 eV apart. Aligned by the mean electrostatic potential, HSE06's valence-band top lies 1.43 eV below r²SCAN's, and its conduction-band bottom 0.39 eV above r²SCAN's, whose gap is 6.98 eV with the supercell's settings. Unless it is said below, a deep level stays put while those edges move, so its depth changes by that edge's shift.", "The defect's levels aren't settled, since at a charge of 0 a run didn't finish or didn't settle.", "The study goes on without counting those runs of the defect, so none of the numbers below is settled. As the Fermi level rises through the gap, the defect's charge goes from 0 to −1, then −2. (0/−1) lies 1.94 eV above the valence-band top and 6.86 eV below the conduction-band bottom. (−1/−2) lies 3.02 eV above the valence-band top and 5.78 eV below the conduction-band bottom.", "At a charge of −2, its 6 nearest F (at first 2.02 Å away) move about 0.25 Å outwards. At a charge of −1, with one unpaired electron and 80% of the atoms' spin on six F, its 6 nearest F (at first 2.02 Å away) move about 0.1 Å outwards. At a charge of 0, with two unpaired electrons and 74% of the atoms' spin on six F, its 6 nearest F (at first 2.02 Å away) move by under 0.05 Å on average.", "Formation energy, not settled: 1.21 eV with the Fermi level in mid-gap (5.05 eV at the valence-band top and −7.60 eV at the conduction-band bottom), under the conditions of growth that favour the defect most, with a chemical potential, counted from the element at 0 K, of −5.76 eV for Zn, in equilibrium with F₂ gas at 1000 K and 1 bar, solid BeF₂ from the Materials Project and solid RbBe₂F₅ from the Materials Project. Under the conditions that favour it least, it costs 5.76 eV more. Where the energy is below zero, the defect would form until it had moved the Fermi level.", "At a charge of −1 the defect can capture an electron from the conduction-band bottom, which frees 5.78 eV. Its luminescence isn't settled, since its levels aren't, so these numbers are only for information. The atoms then move, by 2.8 amu^½ Å in mass-weighted distance, and give 1.00 eV to phonons, so the emission peaks at 4.78 eV. Of that relaxation, 0.57 eV is the correction for the cell's size, mostly for the ions' polarisation beyond it. The motion and its forces are only those within the cell. By the forces that set off that motion, the phonons' mean energy is 86 meV, and so the Huang–Rhys factor is 12. That makes the band 0.69 eV wide at half its height in the cold, and 0.72 eV at 300 K. The two states' parabolas cross 5.7 eV up, which is the classical barrier to capture without light. Any error in HSE06's gap passes into these energies.", "At a charge of +2, +1 and 0 at least one starting structure didn't settle, or rearranged the whole cell, and is left out. At a charge of 0 or above, the vacancy's holes can bond the anions around it in many ways. So further starting structures brought those anions together, or moved one towards the empty site. The most promising new structures, if any, were also relaxed in r²SCAN, and count where it finds them clearly lower. A still lower one isn't ruled out. Not every starting structure settled in the search for a distortion that traps a hole at a charge of −2, so a lower state at a charge of −1 may have been missed.", "These further numbers aren't settled. At a charge of −1 the search for a trapped hole found one that is bound by 4.50 eV, but without the hole that structure relaxes in PBEsol to 0.19 eV below the counted one at −2. The distortion that traps the hole costs 2.09 eV, so that its light would peak at 2.22 eV."], "on_the_method": {"known_error": "This sort of defect wasn't checked systematically, but donors' levels deeper than 0.1 eV were 0.4 eV from measured ones on average, and anion vacancies' 0.6 eV; formation energies were 0.5 eV off for Schottky and Frenkel pairs, nearly all in halides, and a like calculation of neutral oxygen vacancies was 0.8 eV off."}}, "run_times": {"this_property": ["Our DFT code, r²SCAN single point (28 atoms, 48 k-points): 18 s on 4 vCPUs (Intel Xeon).", "Our DFT code, HSE06 single point with band energies (28 atoms, 18 k-points, bands at 1 k-point): 59 s on 16 vCPUs (Intel Xeon).", "Our DFT code, r²SCAN single point with band energies (28 atoms, 75 k-points, bands at 4 k-points): 26 s on 4 vCPUs (Intel Xeon).", "Our DFT code, r²SCAN DFPT Γ-point phonons, permittivity and Born charges with their ground state (28 atoms, 48 k-points, further k-points of its own for the field's response): 1.8 min on 16 vCPUs (Intel Xeon).", "pydefect, finite-size charge corrections, 22 runs: 2 to 4 s each on 4 vCPUs, summing to 56 s.", "Its runs, timed or not, include those on the perfect crystal, and any on an element, but not those behind its hull of competing phases."]}}